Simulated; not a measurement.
{"fragment": "AlCl3", "formula": "AlCl3", "covered_by": "I*, 8 in the cell, or 5.7 a nm²", "face": "Al₃Ta(110)", "about": "Part of a network of reactions for the thermal atomic layer deposition of Al3Ta on itself. The slab was cut from the crystal at rev-vdW-DF2's lattice (a = 3.846, c = 8.550 Å), and is 8.1 Å thick, with its lowest 57% of atoms held and Al outermost. In rev-vdW-DF2 it had the lowest surface energy of 23 endings of 9 low-index faces that aren't polar, each in its smallest cell, at chemical potentials midway between those of the film's equilibria with its two neighbouring solids. In rev-vdW-DF2's tests of this slab with Cl, CO and an adatom, a finer k-mesh than the energies' moved an energy of adsorption by up to 0.01 eV (0.7%), a wider cell (where the site was the same) by 0.01 eV (0.6%), and more held layers by 0.04 eV (2.3%), where the percentages are of those energies' mean size.", "method": "Plane-wave PAW DFT in our DFT code. rev-vdW-DF2 made the structures and vibrations, from starts that learned potentials proposed, and r²SCAN+rVV10, optB88-vdW and RPBE are single points on those structures. optB88-vdW is close kin to rev-vdW-DF2, so their agreement shows little. RPBE has no dispersion, so it binds large fragments too weakly, to the slab and to each other. A star marks what is adsorbed. Energies are electronic, with no zero-point energy unless they say so. PET-MAD ran with D3 dispersion. The slab is Al66Ta18, with its lowest 48 atoms held, in a cell of 1.40 nm² by 27.5 Å, with a dipole correction. Its k-mesh is 2×2 shifted for structures and 3×3 for energies, which are extrapolated from a Gaussian smearing of 0.2 eV. Each energy had a search for lower electronic states. rev-vdW-DF2's also tested for a magnet, and the other methods have spin only where it found one. In a bond or a structure the slab's atoms are marked (s) and the layer's (l), and z is from the slab's highest atom under the layer alone. Atoms count as bonded within 1.22 times the sum of their covalent radii plus 0.1 Å, and hollows of different stacking aren't told apart. Wavenumbers are with the slab held still, so by the reduced mass the stretch of a bond to one of its atoms is too low, by up to about half where that atom is much the lighter. The layer is held still too, so the stretch of a heavy atom's bond to one of its light atoms can be several times too low. The layer's copies are spectators, and whatever the equation names is added to them. Every structure has that same count, which stay whole on the slab but are arranged anew, and its energy is taken against the layer alone, as its own search arranged it, which needn't be the lowest way. What is added can squeeze the spectators into the rest of a small cell, which can cost more than on a wide face at this coverage. Only a metal atom that is added, bare or in a complex, may bond to spectators, and not if one of its ligands is their like. Any other bond to one counts as another species, and so as another step. Whether such a layer would form, or last at a process's temperature, isn't tested here.", "the_layer_alone_in_rev-vdW-DF2": {"copies_by_their_bonds": {"I to 2 Al": 4, "I to 2 Al and 1 Ta": 2, "I to 1 Al": 2}}, "known_errors": ["Against 9 binding energies of H, O and small molecules on Ru, Rh and Ir, derived from measurements, the mean absolute error was 0.33 eV (29% of the mean size) in rev-vdW-DF2, 0.49 (43%) in r²SCAN+rVV10, 0.33 (29%) in optB88-vdW and 0.29 (25%) in RPBE. In rev-vdW-DF2, all of them were too strong. RPBE's error is mostly that of NH₃ and two alkanes, which it binds too weakly or not at all. In rev-vdW-DF2, 7 differences between them of over 0.2 eV (0.61 on average) were 25% off, and 100% had the right sign. So rev-vdW-DF2 missed our pass mark (0.2 eV and 25%, with differences under 50% off and 85% right in sign). Trends between faces are barely tested. No measured case had a halogen, a precursor or a large ligand, or was on Mo or a compound.", "In all 26 whole reactions that were checked against tabulated enthalpies (of metal halides, carbonyls and RuO₄), all four methods put the way from the gaseous precursor to the film too far uphill, by a mean 1.6 to 1.9 eV a molecule (47% to 57% of the mean size). Their spread doesn't show this error, and how it's shared among the steps is unknown.", "That check is of clean faces. Among spectators only two values were checked, water's binding among O on Ru and CO's barrier to burning among O on Rh (with 0.44 of a layer, against the measured 0.5), and the mean absolute error was 0.18 eV (20% of the mean size) in rev-vdW-DF2, 0.33 (37%) in r²SCAN+rVV10, 0.18 (21%) in optB88-vdW and 0.27 (30%) in RPBE. These are too few for a pass.", "A lower arrangement may exist. A fragment that is no step's reactant has seldom had such a start.", "Of 161 random states and tops on covered faces, a search twice as long from another seed found one lower by over 0.1 eV for 29 (18%), by 1.12 eV at most, and only a higher one for 25. It found one for 1 of the 2 that had none.", "In 14 random cases with no spin in the narrower cells, VASP's r²SCAN+rVV10 gave the saddles' heights over their two ends within 0.008 eV of this program's on average (1.0% of their mean size), and 0.04 eV at worst."], "search": "The learned potential PET-MAD relaxed 56 starts, and then 48 changes to the lowest. The starts brought the free molecule down onto the layer or into a hole in it, or took its poses from the clean face, so a lower form may lie behind a barrier. Some were set aside, as one of the slab's atoms left its site (9 starts); a spectator rose out of contact with the slab (3 starts). Another learned potential relaxed the lowest again. DFT relaxed 6 of the proposed structures.", "reaction": "AlCl3(g) → AlCl3*", "its_energy_eV": {"covered": {"r²SCAN+rVV10": -1.18, "optB88-vdW": -1.25, "RPBE": -0.15, "signs": "agree"}, "clean": {"rev-vdW-DF2": -2.32, "r²SCAN+rVV10": -2.44, "optB88-vdW": -2.3, "RPBE": -1.45}}, "rise_from_the_clean_face_eV": {"rev-vdW-DF2": 1.2, "r²SCAN+rVV10": 1.25, "optB88-vdW": 1.06, "RPBE": 1.3, "range": "0.24 eV, 20% of their mean size (0.19 eV without RPBE)", "signs": "agree"}, "entrance": "PET-MAD pressed the molecule through the layer onto the slab and lifted it off in several ways, and DFT relaxed only the highest point of the lowest one or two, with the height of its centre held and springs that keep its bonds from stretching far, which can raise it. A point whose layer then moved by over 0.8 Å is passed over, so the easiest way in may be lower. It lay 2.3 Å from the slab, and at -0.15 eV against the free molecule in rev-vdW-DF2. So no clear barrier over the gas was seen, but the potential may hide one further in. The layer moved by up to 0.3 Å in that relaxation, so a point further in may lie higher.", "in_rev-vdW-DF2": {"bonded": "Cl to 1 Al; Al to a spectator's I", "bonded_on_the_clean_face": "Al to 4 Al and 1 Ta; Cl to 1 Al (×2)", "bonds_to_the_slab_Å": {"Cl4–Al(s)": [2.47]}, "own_bonds_Å": {"Al1–Cl2": 2.1, "Al1–Cl3": 2.11, "Al1–Cl4": 2.24}, "bader_charge_e": -0.14, "bader_charges_e": {"Al1": 2.33, "Cl2": -0.8, "Cl3": -0.8, "Cl4": -0.87}, "work_function_eV": {"the_layer_alone": 5.06, "with_it": 5.53}, "wavenumbers_cm-1": "28 47 59 81 89 132 138 167 244 339 458 559", "to_the_nearest_spectators_Å": ["Al1–I(l) 2.61", "Cl4–I(l) 3.78", "Cl3–I(l) 3.86"]}, "notes": ["AlCl3* is bound differently on the clean face (Al to 4 Al and 1 Ta; Cl to 1 Al (×2)), so the two faces' values are of unlike states."], "run_times": ["a search for a fragment's layers with the learned potential PET-MAD (102 atoms): 1,970 s on 16 vCPUs (AMD EPYC).", "anneals by molecular dynamics, and relaxations with a learned potential, and not DFT (92 atoms): 148 s on one shared H100.", "relaxations with a learned potential, and not DFT, 2 runs (92 to 96 atoms): 1 s each on one shared H100.", "rev-vdW-DF2 relaxation of a slab in our DFT code, 11 runs (92 to 96 atoms): 88 to 372 s each on 16 vCPUs (AMD EPYC, Intel Xeon).", "rev-vdW-DF2 single point on a slab in our DFT code, with a search for lower electronic states, 6 runs (92 to 96 atoms): 21 to 889 s each on 16 vCPUs (AMD EPYC, Intel Xeon).", "a search for a fragment's poses with the learned potential PET-MAD (88 atoms): 585 s on 16 vCPUs (Intel Xeon).", "a search for a fragment's poses among spectators with the learned potential PET-MAD (96 atoms): 923 s on 16 vCPUs (Intel Xeon).", "r²SCAN+rVV10 single point on a slab in our DFT code, with a search for lower electronic states, 4 runs (92 to 96 atoms): 113 to 334 s each on 16 vCPUs (AMD EPYC, Intel Xeon).", "optB88-vdW single point on a slab in our DFT code, with a search for lower electronic states, 4 runs (92 to 96 atoms): 56 to 165 s each on 16 vCPUs (AMD EPYC, Intel Xeon).", "RPBE single point on a slab in our DFT code, with a search for lower electronic states, 4 runs (92 to 96 atoms): 37 to 83 s each on 16 vCPUs (AMD EPYC, Intel Xeon).", "rev-vdW-DF2 force constants of an adsorbate by finite differences in our DFT code (96 atoms): 427 s on 16 vCPUs (AMD EPYC).", "rev-vdW-DF2 relaxation with a molecule's height held in our DFT code, with the learned potential PET-MAD choosing the steps (96 atoms): 91 s on 16 vCPUs (AMD EPYC)."]}